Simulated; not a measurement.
{"formula": "BaTbAgTe3", "space_group": "Cmcm", "property": "barrier to an ion's migration", "of": {"ion": "Ag", "charge": 1, "mechanism": "interstitial", "path": "the easiest"}, "method": {"name": "r²SCAN+rVV10 in a supercell, on paths from nudged elastic bands in the learned potential PET-OMat", "program": "Our DFT code, with UPET 0.3.1 and ASE 3.30 for the paths", "known_error": "For insulators' own interstitials we have compared only four barriers with measurements, and plain r²SCAN was 0.2 to 0.4 eV too low for F in three fluorites, and 0.06 for Ag in AgBr."}, "notes": ["The barrier is the least energy, above the lowest form of one isolated interstitial, at which the hops that were found join into an endless path. The energy to make the interstitial, its binding to other defects, and zero-point motion are left out.", "The supercell has 60 atoms and repeats every 11.4 Å, with the crystal's lattice held. The interstitial is made by adding Ag⁺, against a uniform background charge, so no polaron goes with it.", "Each energy has its own size correction, for the strain between the defect and its periodic copies, which the potential finds in a cell of 240 atoms.", "The search follows a limited number of forms and hops, and can miss a lower path.", "Fixed settings of the search for hops, unless a run says otherwise: BFGS relaxes the defect's forms to 0.015 eV/Å or for 150 steps, whichever comes first. Each hop is first relaxed halfway along, in up to 5 of the roomiest ways past the atoms in between. Only hops that may bear on a barrier, and a few more, get a band, by one of those ways. Another way gets one only if its middle lies below that band's top, so a lower way can be missed. A band starts with 5 to 9 images between its ends, and has springs of 1 eV/Å² and the improved tangent. FIRE moves it to 0.3 eV/Å or for 25 steps, and then, with its top image climbing and looser limits for the others, to 0.04 eV/Å or for 80 steps. A band that passes a resting place is split there. A top image that hasn't settled is then moved on its own, by BFGS. A hop is given up if its ends relax to other places, if over 0.12 eV/Å is left on its top image, or if an atom jumps over 2.2 Å between images. In a larger cell BFGS relaxes each form and saddle to 0.01 eV/Å or for 110 steps, with a saddle kept from moving along its unstable mode, or along its band if none is found. It counts as lost there if its fastest atom's distance to one of its 4 nearest neighbours changes by over 0.3 Å. Any band still running 120 minutes into the search is stopped, and so is any relaxation at 180 minutes.", "Fixed settings of the denser bands in PET-OMat: up to 12 hops that still have no saddle, and may decide the easiest path or the barrier that was asked for, get such bands from two starts, and keep the lower. Those have 7 to 35 images between their ends, whatever number the run has set, and springs of 5 eV/Å². FIRE moves them whole for up to 250 steps, and only then do their top images climb, by BFGS. They are given up 220 minutes into the search, and in this potential the search's other two limits on time are 180 minutes longer than usual.", "Fixed settings of DFT's correction of a hop: it takes up to 10 quasi-Newton steps, which start from the potential's force constants and move no atom over 0.2 Å. They end once the next is predicted to change the energy by under 0.02 eV, or 0.06 after the last that is allowed, and that change is added. A saddle whose first forces reach 0.15 eV/Å (rms) is also tested by a step off it, if any step is left.", "The values leave out spin–orbit coupling.", "The remaining notes are on the crystal's structure and ground state.", "Tb is calculated as trivalent, with its 4f electrons held in the core, so their moment and levels are left out. Its PAW file is pslibrary's, regenerated with an added f projector that was set by agreement with VASP.", "r²SCAN+rVV10 puts Cu's and Ag's filled d levels too high, so such a compound's gap is typically 0.6 to 1.1 eV too narrow, and can close.", "With spin–orbit coupling a gap in r²SCAN+rVV10 is usually too narrow, so it needn't be nearer the real one than the gap without.", "The ground state's values with spin–orbit coupling are our DFT code's without it, plus the changes that VASP finds in r²SCAN, since our DFT code can't add it with our PAW files that hold 4f electrons in the core."], "caution": "Some of these results are doubtful; see the notes after them.", "structure": {"cell": {"a": 4.503, "b": 14.973, "c": 11.418}, "sites": [["Ag", "4c", 0, 0.4686, 0.25], ["Ba", "4c", 0, 0.755, 0.25], ["Tb", "4a", 0, 0, 0], ["Te", "4c", 0, 0.0799, 0.25], ["Te", "8f", 0, 0.3606, 0.0515]], "relaxed_in": "r²SCAN+rVV10", "starting_structure": "a calculated one from the Open Quantum Materials Database"}, "values": {"barrier_eV": 0.72, "path_crosses_the_crystal": "along a", "hops_calculated_in_DFT": [{"between": "form A and form A", "length_Å": 3.02, "saddle_above_the_lowest_form_eV": 0.72}], "neighbours_of_the_moving_ion": {"at_the_limiting_saddle": "2 Te at 2.58 Å and 2 Ba at 3.35 Å", "nearest_other_atom_there": "Te at 3.77 Å", "nearest_Te_there_had_they_not_moved": "2.09 Å"}, "size_correction_in_the_barrier_eV": -0.07, "by_the_learned_potential_alone": {"barrier_eV": 0.65, "energies_along_the_limiting_hop_without_size_correction_eV": [0.0, 0.12, 0.5, 0.71, 0.5, 0.13, 0.0], "limiting_hop_bows_by_Å": 0.0}}, "ground_state": {"method": "r²SCAN+rVV10", "program": "our DFT code", "energy_above_hull_meV_per_atom": 0, "magnetic_order_without_4f_moments": "none"}, "notes_on_the_results": {"notes": ["The potential's own figures, the hops' lengths, the neighbours at the saddle and the size corrections come from structures that the learned potential PET-OMat relaxed and DFT didn't. The potential was trained on PBE, and has no notion of charge.", "As the potential relaxes it, without DFT, the interstitial can rest in several forms. Form A is at (0.00, 0.19, 0.05), with 4 Te at 2.71 to 2.84 Å and 1 Tb at 3.11 Å. Form B, which is 0.59 eV higher, is at (0.00, 0.58, 0.12), with 3 Te at 2.62 to 2.77 Å, 1 more Te at 3.18 Å, 2 Tb at 3.06 Å, 1 Ba at 3.33 Å and 1 Ag at 2.63 Å. Form C, which is 0.87 eV higher, is a pair of Ag atoms 2.70 Å apart, in place of one on a site of Ag.", "For the interstitial and the saddle, DFT's energy is that of a structure which the potential relaxed and DFT didn't, since DFT's forces on it were already small.", "On the potential's interstitial and saddle, r²SCAN+rVV10 found forces of 0.05 eV/Å (rms), for which the change from relaxing, under 0.02 eV, was only estimated.", "Of 22 candidate hops, the potential has a finished band for 14. The search dropped 6 of the 22 beforehand, for lying over about 5 eV halfway or for sliding to another resting place. With no correction for the cell's size, it has the limiting hop's top at 0.71 eV. The lowest hops that this calculation left to the potential are one from form B to form B, in which 2 atoms move together, by 2.16 and 2.16 Å, with its top at 0.68 eV; one from form C to form C, in which 3 atoms move together, by 1.80, 1.44 and 1.43 Å, at 0.97 eV; one from form B to form C, in which 2 atoms move together, by 2.87 and 1.44 Å, at 1.00 eV. Those with no finished band include one from form B to form C, in which 2 atoms move, by 4.04 and 1.43 Å, whose roughly relaxed middle lies at 1.07 eV.", "By the potential alone, on structures that it relaxed and with its size corrections, joining hops into one network in the ac plane takes 0.36 eV more than its own easiest path.", "Joining hops into one network in all three directions takes 1.25 eV, by a calculation that rests partly on structures which only the potential relaxed.", "To the potential this lattice is squeezed, with a mean pressure of 1.2 GPa, which can shift its own values.", "In the supercell the potential has 0.71 eV for the saddle that limits its own easiest path, and on the same structures, with no atom moved, a second potential, MACE-MPA-0, has 0.62 eV.", "The remaining notes are on the crystal's structure and ground state.", "The ground state's band edges weren't searched for again with spin–orbit coupling, so its gap with that may be too wide."]}, "run_times": {"this_property": ["The learned potential PET-OMat, relaxations and nudged elastic bands for an interstitial's hops, then single points of the smaller cell in MACE-MPA-0 (61 atoms, at least 14 paths, minima and saddles relaxed again with 241 atoms): 30 min on 16 vCPUs (AMD EPYC).", "The learned potential PET-OMat, finite-difference Hessian to precondition DFT's steps, 2 runs (61 atoms): 27 to 41 s each on 4 vCPUs.", "Our DFT code, r²SCAN+rVV10 single point, 2 runs (61 atoms, 4 k-points, charged cell): 29 to 39 s each on 16 vCPUs (AMD EPYC).", "Together these used 8.4 vCPU-hours."]}}